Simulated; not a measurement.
{"formula": "Ti2TaTe6", "space_group": "C2/m", "property": "orbital make-up of the electronic states", "method": {"name": "r²SCAN+rVV10, with Löwdin's projections of the states", "program": "our DFT code", "known_error": "In our tests on 61 crystals, our DFT code and VASP agreed within 0.05 eV on a centre and 1 point on a share nine times in ten, but another choice of orbitals often changes a share by 10 to 60% of itself, and typically moves a centre by 0.1 eV, or by 0.3 for an early metal's d and 0.7 for a metal's p."}, "notes": ["Our DFT code projects the states on free atoms' orbitals, made orthogonal by Löwdin's method, and our own script averages over energy, so counts and shares are approximate.", "A shell's centre is the mean energy of the middle 80% of its filled states, over all its element's atoms, and its marks are the means around their 10% and 90% points. Its count includes its share of the bonds, so a formally empty shell has one too.", "Energies are from the Fermi level, and states are counted down to −17 eV. A shell may have gaps between its marks, so its centre is a mean and needn't be a level. Weight in a distant band can pull a mark far out, and the centre too.", "Densities of states are of both spins, and are converged to about 5%, except beside narrow peaks and in dips. Those at the Fermi level are averaged over about 0.1 eV, so beside a steep edge they take in its tail.", "The rest of the states lies in shells that aren't named, such as most elements' outer s, or in no orbital, as between the atoms. Most metals' empty p shells aren't projected on, so their neighbours' counts and shares take in part of that weight.", "These states are calculated without spin–orbit coupling, which would split Ta 5d and Te 5p."], "structure": {"cell": {"a": 14.957, "b": 3.757, "c": 9.361, "beta": 110.21}, "sites": [["Ti", "4i", 0.3333, 0, 0.666], ["Ta", "2a", 0, 0, 0], ["Te", "4i", 0.0261, 0, 0.3091], ["Te", "4i", 0.3071, 0, 0.3593], ["Te", "4i", 0.3571, 0, 0.9736]], "relaxed_in": "r²SCAN+rVV10", "starting_structure": "a calculated one from the Alexandria database"}, "values": {"filled_shells": {"Ti 3d": {"electrons_per_atom": 2.8, "centre_eV": -2.36, "lower_mark_eV": -5.8, "upper_mark_eV": -0.5}, "Ta 5d": {"electrons_per_atom": 4.0, "centre_eV": -3.0, "lower_mark_eV": null, "upper_mark_eV": -0.6}, "Te 5s": {"electrons_per_atom": 1.8, "centre_eV": -11.44, "lower_mark_eV": -12.3, "upper_mark_eV": -8.2}, "Te 5p": {"electrons_per_atom": 4.3, "centre_eV": -3.07, "lower_mark_eV": -5.0, "upper_mark_eV": -1.3}}, "states_at_the_fermi_level_per_eV_per_atom": 0.49, "mean_states_per_eV_per_atom_in_ranges_from_the_fermi_level": {"−1.5 to 0 eV": 0.41, "−0.3 to 0 eV": 0.4, "0 to 0.3 eV": 0.69, "0 to 1.5 eV": 0.98}, "shares_at_the_fermi_level_percent": {"Ti 3d": 50, "Ta 5d": 23, "Te 5p": 22, "Te 5s": 1, "the rest": 4}, "states_at_the_fermi_level_per_eV_per_atom_of_its_element": {"Ti 3d": 1.11, "Ta 5d": 1.04, "Te 5s": 0.009, "Te 5p": 0.16}}, "ground_state": {"method": "r²SCAN+rVV10", "program": "our DFT code", "energy_above_hull_meV_per_atom": 11, "magnetic_order": "none"}, "notes_on_the_results": {"notes": ["Part of Ta 5d lies far down, among the s bands, which pull its lower mark down to −7.5 eV, so that isn't given as a value.", "Within 1.5 eV of the Fermi level the density of states, per eV and atom and averaged over about 0.1 eV, is highest (2.09) at +1.25 eV. Within 1.5 eV of the Fermi level it is lowest (0.26) at −0.60 eV."]}, "run_times": {"this_property": ["Our DFT code, r²SCAN+rVV10 single point with density of states (9 atoms, 400 k-points, 2,592-point k-mesh for the density of states): 1.7 min on 16 vCPUs (AMD EPYC)."]}}